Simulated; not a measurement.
{"material": "amorphous SiO₂/largely crystalline HfO₂ with an oxide layer of 75% Ag and 25% Mg", "family": "dipole layers between amorphous silica and largely crystalline hafnia", "design": {"dopant": "Mg", "codopant": "Ag", "share": 75}, "added_cations_1e14_per_cm2": {"Ag": 5.44, "Mg": 1.81}, "method": "Learned potentials made this structure. NEP89 quenched the two films, and PET-MAD relaxed them, and then, with every mass set to 25 u, melted the middle of the stack at 5000 K, held it at 3200 K for 4.5 ps, cooled it to 1400 K in 9 ps and then to 100 K, and relaxed it. r²SCAN at 500 eV (PAW, Γ point, dipole correction) then relaxed it for up to 12 steps, towards 0.12 eV/Å. Atoms tagged 0 stayed where the potentials put them, and those tagged 2 moved as one body. The undoped stacks' and crystalline oxides' values were calculated beforehand in the DFT code, with the same PAW files. A threshold shift is the vacuum step of a blank, which is the same stack with a layer of HfO₂, less this stack's.", "check_against_measurements": "This method missed its check: for six elements, differences between mean shifts were 0.32 V off, where 0.25 was allowed and predicting no change gives 0.44. That supports a large change's direction, and not its size. The other quantities are unchecked. No measured shift was compared for Ag.", "limits": "There is no silicon channel, gate metal or fixed charge, and the layer was put at the interface by hand. The potentials have no explicit long-range electrostatics. PET-MAD's energies favour large dipoles more than r²SCAN's do, so it probably exaggerates differences between layers. The slab's free faces can set its gap. The melt's height is fixed by an assumed volume for each oxide, which the added thickness mostly repeats.", "note": "This is one small glass. Its step scatters from glass to glass by 0.6 to 1.2 V, depending on the layer, so only the mean of many is a prediction. A state's shares are as the DFT code divides it among the atoms, and another division would give other shares.", "zero_of_the_shifts": "The blank only adds HfO₂ to HfO₂, which should shift nothing, yet its vacuum step lies 0.26 ± 0.05 V from that of the stack with no layer, for an unknown cause. So the zero of these shifts is unsure by about that much, and those from the blank were mostly more negative than the measured ones.", "threshold_shift_of_all_cells_V": {"mean": -0.831, "standard_error": 0.078, "cells": 123, "mean_from_the_stack_with_no_layer": -0.569}, "r2SCAN": {"vacuum_step_hafnia_less_silica_eV": -1.907, "slab_gap_eV": 2.51, "highest_filled_state_shares": {"Si": 0.01, "O": 0.58, "Hf": 0.02, "Ag": 0.38, "Mg": 0.0}, "lowest_empty_state_shares": {"Si": 0.01, "O": 0.43, "Hf": 0.1, "Ag": 0.4, "Mg": 0.06}, "threshold_shift_V": 0.399, "largest_force_left_eV_per_angstrom": 0.074, "dopants": {"Ag": {"effective_coordination_number": 3.0, "oxygen_bond_angstrom": 2.304, "share_of_its_oxygens_on_Si": 0.56, "share_of_its_oxygens_on_Hf": 0.67}, "Mg": {"effective_coordination_number": 4.12, "oxygen_bond_angstrom": 2.035, "share_of_its_oxygens_on_Si": 0.22, "share_of_its_oxygens_on_Hf": 1.0}}, "Si_O_Si_bridges": 43, "oxygens_on_one_Si": 11, "O_O_bonds": 0}, "structure_from_the_learned_potentials": {"cell_angstrom": [10.5, 10.5, 28.0], "elements": "Si O O O O O O Si O Si O O Si O Si Si O O O O O O O Si O Si Si Si O Si O O Si O Si O O O Si Si O O O O O O Si Si O O O O O O Si Si O O O O O Si Si O O O O Si O Si O Si O Hf Hf O Hf Hf Hf O O Hf Hf O O Hf Hf O Hf O O O O O O O Hf O Hf Hf O O O Hf O O O O O O Hf O O Hf O O O Hf O O O Hf O O O Hf O Hf O O O O O O O Hf Hf O Hf Hf O O O O Ag Mg Ag Ag Ag O O Ag O O Mg O Ag", "tags": "0001010101010001011001101010100111000001011010011110001100101100101111101222212122212212112121222111122122112211111112222221122111212121122121111111111111111", "positions_angstrom": [[4.192, 7.309, 6.22], [10.113, 2.678, 6.896], [5.676, 0.878, 5.098], [6.2, 5.786, 12.234], [7.445, 2.252, 6.604], [6.164, 9.244, 12.362], [2.158, 2.069, 6.375], [5.766, 9.957, 10.978], [2.629, 6.923, 5.992], [1.064, 4.133, 11.151], [1.363, 6.406, 8.321], [4.15, 7.526, 12.777], [7.486, 5.762, 8.554], [6.693, 7.176, 8.441], [5.198, 10.013, 5.917], [8.434, 0.3, 9.741], [8.448, 8.192, 6.354], [7.521, 5.217, 10.042], [10.462, 5.209, 10.519], [10.499, 6.681, 5.953], [5.989, 3.708, 5.23], [3.728, 2.706, 10.33], [1.254, 7.622, 10.657], [3.377, 1.341, 7.17], [1.293, 0.974, 15.177], [1.363, 6.176, 6.693], [1.438, 9.992, 14.433], [5.959, 2.256, 5.98], [4.573, 0.553, 11.19], [1.162, 3.162, 7.056], [6.44, 9.789, 6.938], [5.764, 3.452, 11.07], [1.239, 6.207, 9.924], [9.659, 0.094, 10.795], [8.837, 1.728, 7.201], [5.156, 6.067, 5.861], [8.263, 9.516, 8.757], [6.666, 4.734, 7.6], [5.213, 7.354, 9.058], [2.794, 3.865, 13.283], [4.788, 8.552, 5.314], [5.258, 8.804, 15.002], [4.638, 6.42, 10.294], [4.737, 2.256, 7.08], [7.036, 0.388, 10.529], [1.644, 3.34, 8.612], [6.424, 5.077, 6.006], [9.782, 0.046, 12.43], [2.957, 9.46, 14.116], [5.818, 1.893, 12.946], [1.272, 4.152, 12.762], [8.926, 6.031, 7.871], [8.643, 1.626, 8.808], [3.774, 10.405, 6.586], [4.717, 2.238, 11.631], [6.908, 4.531, 11.386], [4.245, 7.67, 7.818], [7.83, 5.786, 5.506], [5.292, 8.843, 9.867], [1.404, 4.589, 6.37], [3.78, 5.074, 12.792], [3.95, 8.165, 14.264], [8.938, 6.659, 6.36], [8.978, 0.225, 6.588], [0.804, 10.152, 12.922], [2.813, 1.052, 8.668], [2.292, 5.08, 10.52], [2.37, 2.324, 9.651], [1.166, 2.526, 10.785], [4.642, 6.184, 11.956], [8.866, 9.3, 12.978], [8.029, 9.513, 7.146], [1.066, 9.476, 19.18], [9.719, 1.503, 22.475], [4.471, 9.336, 21.374], [0.972, 7.898, 22.899], [6.22, 1.501, 22.476], [9.941, 5.236, 18.385], [9.719, 6.752, 22.474], [5.499, 4.592, 16.927], [2.721, 8.22, 21.082], [7.969, 9.339, 21.377], [2.72, 6.749, 22.471], [3.635, 7.093, 15.484], [0.967, 5.457, 22.841], [0.97, 4.086, 21.373], [8.03, 8.558, 17.348], [7.965, 5.459, 22.848], [2.753, 0.272, 18.65], [9.698, 9.763, 17.272], [7.971, 2.652, 22.901], [7.893, 7.99, 15.418], [6.22, 2.972, 21.086], [9.447, 7.157, 17.793], [7.971, 7.901, 22.902], [4.469, 7.898, 22.9], [7.969, 4.089, 21.376], [3.426, 1.532, 16.794], [7.125, 9.327, 14.086], [4.672, 2.838, 17.73], [7.914, 9.761, 19.203], [2.72, 2.969, 21.081], [4.468, 2.648, 22.9], [4.646, 8.327, 17.188], [7.965, 0.21, 22.85], [9.708, 0.25, 20.89], [1.13, 1.443, 18.129], [6.22, 9.693, 17.16], [0.972, 2.648, 22.899], [2.716, 0.245, 20.889], [2.676, 5.398, 18.827], [10.432, 3.87, 16.945], [2.854, 4.035, 17.35], [7.638, 2.429, 13.584], [8.069, 3.857, 12.233], [0.792, 8.825, 15.359], [9.354, 1.44, 13.09], [0.971, 9.336, 21.373], [9.719, 8.224, 21.086], [6.215, 0.249, 20.89], [0.967, 0.207, 22.843], [4.47, 4.087, 21.373], [2.717, 5.495, 20.888], [7.994, 4.713, 18.948], [6.514, 2.002, 17.856], [6.22, 6.75, 22.475], [6.214, 5.498, 20.888], [6.113, 5.516, 18.625], [2.784, 9.225, 17.244], [4.147, 6.655, 18.255], [4.47, 0.207, 22.845], [2.7, 3.832, 14.905], [6.221, 8.223, 21.086], [4.53, 4.253, 19.299], [9.708, 5.499, 20.889], [1.556, 2.585, 16.475], [6.144, 0.3, 18.832], [9.72, 2.974, 21.086], [2.72, 1.5, 22.473], [0.792, 8.428, 17.331], [4.47, 5.456, 22.844], [0.961, 4.348, 19.341], [1.305, 6.523, 17.919], [3.464, 2.493, 12.771], [9.98, 7.614, 11.976], [10.008, 0.285, 18.921], [9.458, 0.798, 15.576], [8.325, 2.942, 16.976], [7.747, 5.832, 15.095], [4.523, 9.435, 19.118], [7.373, 0.616, 14.773], [4.519, 1.236, 14.715], [7.664, 3.727, 15.004], [4.354, 1.478, 19.186], [3.802, 5.179, 15.866], [6.514, 7.279, 17.886], [2.688, 9.349, 10.803]]}, "structure_after_r2SCAN": {"cell_angstrom": [10.5, 10.5, 28.0], "elements": "Si O O O O O O Si O Si O O Si O Si Si O O O O O O O Si O Si Si Si O Si O O Si O Si O O O Si Si O O O O O O Si Si O O O O O O Si Si O O O O O Si Si O O O O Si O Si O Si O Hf Hf O Hf Hf Hf O O Hf Hf O O Hf Hf O Hf O O O O O O O Hf O Hf Hf O O O Hf O O O O O O Hf O O Hf O O O Hf O O O Hf O O O Hf O Hf O O O O O O O Hf Hf O Hf Hf O O O O Ag Mg Ag Ag Ag O O Ag O O Mg O Ag", "tags": "0001010101010001011001101010100111000001011010011110001100101100101111101222212122212212112121222111122122112211111112222221122111212121122121111111111111111", "positions_angstrom": [[4.192, 7.309, 6.22], [10.113, 2.678, 6.896], [5.676, 0.878, 5.098], [6.312, 5.656, 12.188], [7.445, 2.252, 6.604], [6.273, 9.183, 12.329], [2.158, 2.069, 6.375], [5.868, 9.929, 10.965], [2.629, 6.923, 5.992], [1.11, 4.133, 11.138], [1.363, 6.406, 8.321], [4.317, 7.422, 12.693], [7.486, 5.762, 8.554], [6.693, 7.176, 8.441], [5.198, 10.013, 5.917], [8.519, 0.288, 9.727], [8.448, 8.192, 6.354], [7.622, 5.2, 10.016], [10.516, 5.241, 10.561], [10.499, 6.681, 5.953], [5.989, 3.708, 5.23], [3.789, 2.701, 10.277], [1.358, 7.613, 10.666], [3.377, 1.341, 7.17], [1.59, 0.86, 15.03], [1.363, 6.176, 6.693], [1.744, 9.906, 14.253], [5.959, 2.256, 5.98], [4.699, 0.546, 11.149], [1.162, 3.162, 7.056], [6.44, 9.789, 6.938], [5.882, 3.374, 10.918], [1.3, 6.21, 9.922], [9.824, 0.076, 10.678], [8.837, 1.728, 7.201], [5.156, 6.067, 5.861], [8.263, 9.516, 8.757], [6.666, 4.734, 7.6], [5.213, 7.354, 9.058], [2.902, 3.775, 13.186], [4.788, 8.552, 5.314], [5.548, 8.619, 14.902], [4.708, 6.345, 10.246], [4.737, 2.256, 7.08], [7.171, 0.349, 10.595], [1.644, 3.34, 8.612], [6.424, 5.077, 6.006], [10.018, -0.002, 12.302], [3.287, 9.424, 13.975], [5.955, 1.969, 12.891], [1.373, 4.131, 12.744], [8.926, 6.031, 7.871], [8.643, 1.626, 8.808], [3.774, 10.405, 6.586], [4.823, 2.213, 11.543], [7.022, 4.431, 11.305], [4.245, 7.67, 7.818], [7.83, 5.786, 5.506], [5.323, 8.828, 9.875], [1.404, 4.589, 6.37], [3.907, 4.973, 12.724], [4.192, 8.067, 14.171], [8.938, 6.659, 6.36], [8.978, 0.225, 6.588], [1.048, 10.083, 12.768], [2.813, 1.052, 8.668], [2.342, 5.054, 10.481], [2.409, 2.337, 9.634], [1.22, 2.525, 10.783], [4.768, 6.079, 11.886], [9.081, 9.264, 12.839], [8.029, 9.513, 7.146], [1.507, 9.339, 18.969], [10.188, 1.376, 22.246], [4.941, 9.209, 21.145], [1.442, 7.77, 22.669], [6.689, 1.374, 22.246], [10.391, 5.129, 18.206], [10.188, 6.625, 22.245], [5.889, 4.484, 16.684], [3.19, 8.092, 20.852], [8.438, 9.212, 21.148], [3.19, 6.622, 22.242], [3.878, 6.972, 15.369], [1.436, 5.329, 22.612], [1.44, 3.958, 21.143], [8.475, 8.419, 17.141], [8.434, 5.332, 22.618], [3.185, 0.152, 18.432], [10.147, 9.624, 17.068], [8.44, 2.524, 22.672], [8.261, 7.885, 15.214], [6.69, 2.844, 20.857], [9.895, 7.025, 17.563], [8.441, 7.773, 22.673], [4.939, 7.77, 22.671], [8.438, 3.962, 21.146], [3.791, 1.395, 16.609], [7.369, 9.234, 13.966], [5.099, 2.703, 17.48], [8.365, 9.624, 18.984], [3.19, 2.842, 20.851], [4.937, 2.521, 22.671], [5.074, 8.187, 17.036], [8.435, 0.082, 22.621], [10.178, 0.122, 20.661], [1.554, 1.327, 17.99], [6.663, 9.559, 16.947], [1.442, 2.52, 22.67], [3.185, 0.118, 20.66], [3.126, 5.258, 18.607], [10.817, 3.75, 16.764], [3.288, 3.882, 17.166], [7.856, 2.35, 13.488], [8.211, 3.744, 12.098], [1.158, 8.685, 15.15], [9.591, 1.378, 12.996], [1.44, 9.208, 21.144], [10.188, 8.096, 20.857], [6.685, 0.121, 20.661], [1.436, 0.079, 22.613], [4.939, 3.959, 21.144], [3.186, 5.368, 20.659], [8.439, 4.589, 18.746], [6.955, 1.885, 17.62], [6.69, 6.622, 22.245], [6.684, 5.371, 20.659], [6.552, 5.374, 18.383], [3.212, 9.108, 17.052], [4.609, 6.522, 18.107], [4.94, 0.079, 22.616], [2.885, 3.728, 14.801], [6.69, 8.095, 20.857], [4.994, 4.097, 19.072], [10.177, 5.372, 20.66], [1.913, 2.464, 16.308], [6.601, 0.179, 18.597], [10.189, 2.846, 20.857], [3.19, 1.372, 22.244], [1.238, 8.284, 17.12], [4.939, 5.328, 22.615], [1.418, 4.21, 19.124], [1.744, 6.388, 17.735], [3.548, 2.402, 12.672], [10.037, 7.443, 11.97], [10.459, 0.167, 18.698], [9.709, 0.629, 15.41], [8.798, 2.786, 16.883], [8.174, 5.713, 14.956], [4.981, 9.312, 18.911], [7.57, 0.529, 14.611], [4.806, 1.196, 14.604], [8.06, 3.622, 14.908], [4.811, 1.344, 18.94], [4.153, 5.046, 15.623], [6.963, 7.141, 17.677], [2.781, 9.335, 10.7]]}, "run_times": ["melt and quench of 2 cells with the learned potential PET-MAD, 64 runs (157 atoms): 2,581 to 6,597 s each on 4 vCPUs (AMD EPYC, Intel Xeon).", "r²SCAN relaxation, 125 runs (157 atoms): 120 to 1,118 s each on 16 vCPUs (AMD EPYC, Intel Xeon).", "HSE06 single point, 4 runs (157 atoms): 373 to 488 s each on 16 vCPUs (AMD EPYC)."]}